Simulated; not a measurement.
{"formula": "Sr5Ag2Ga", "space_group": "I4/mcm", "property": "Bader charges", "method": {"name": "r²SCAN, with Bader's analysis of the density", "program": "our DFT code", "known_error": "In our tests on over 100 crystals, our DFT code's and VASP's mean charges of an element differed by 0.01 e in the median, and by about 0.3 e at most, in perchlorates, where our DFT code's match a calculation with all the electrons."}, "notes": ["A Bader charge is not an oxidation state: in a salt it's usually smaller, and in an alloy it also counts how the atoms share the space.", "Our own script averages the atoms' charges, and gives any maximum of the density on a bond between two like atoms of a non-metal or metalloid to those atoms."], "caution": "Some of these results are doubtful; see the notes after them.", "values": {"mean_charges_e": null}, "structure": {"cell": {"a": 8.462, "c": 15.837}, "sites": [["Sr", "4c", 0, 0, 0], ["Sr", "16l", 0.1739, 0.6739, 0.1451], ["Ag", "8h", 0.3824, 0.8824, 0], ["Ga", "4a", 0, 0, 0.25]], "relaxed_in": "r²SCAN", "starting_structure": "a calculated one from the Alexandria database"}, "ground_state": {"method": "r²SCAN", "program": "our DFT code", "energy_above_hull_meV_per_atom": 9, "magnetic_order": "ferromagnetic", "kind_of_order_is_decided_in_this_method": false}, "notes_on_the_results": {"notes": ["A run for this analysis departs from the ground state's: a moment differs by 0.27 μB. So one of the two isn't converged, or they are in different states. For that reason its figures, which follow, don't count as the crystal's values.", "Bader charges, in e, as each element's mean: Sr +1.17, Ag −1.59 and Ga −2.62.", "The density has maxima away from the nuclei, whose 0.04 electrons per formula unit belong to no atom.", "The atoms' regions have mean volumes, in Å³, of: Sr 25.9, Ag 43.4 and Ga 65.9.", "The remaining notes are on the crystal's structure and ground state.", "The magnetic order is undecided, since a rougher run with opposed spins, which are slight within the atomic spheres, ended near or below parallel spins and wasn't followed up. DFT often gives a metal weak moments that the real one lacks, so this one's may not be real."]}, "run_times": {"this_property": ["Our DFT code, r²SCAN single point with Bader charges, 2 runs (16 atoms, 200 k-points, spin-polarised): 64 to 74 s each on 16 vCPUs (AMD EPYC)."]}}